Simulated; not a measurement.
{"formula": "C14H8ClCrHgNO3", "space_group": "P2_1", "property": "relaxed structure and formation energy", "method": {"name": "r²SCAN+rVV10", "program": "dft", "known_error": "On molecular and organic crystals with hydrogen in our tests, none with a Hubbard U, it put 14 formation energies 0.1 eV per atom below their measured enthalpies, and made volumes 5% too small, on average. Its competing phases and elements may have used any of our builds. Put on one zero, their energies agreed within 0.13 meV per atom in nine of ten, but about one magnetic run in fifty ended in another state."}, "notes": ["The values with spin–orbit coupling rest on a further run, with no atom moved. All the others leave it out.", "The hull is built from a list of measured and predicted phases of these elements, in the same method. Most of those were relaxed by a learned potential and then loosely by DFT, which in a few left the potential's cell as it was.", "In our tests the cohesive energies of 22 transition metals missed by 0.4 eV per atom on average, and a compound carries its elements' errors in proportion.", "The formation energy leaves out zero-point energy, which matters with so much hydrogen.", "The cohesive energy is relative to free atoms, and not to free molecules.", "An organic compound can lie far above the hull and still keep, since its bonds change only over high barriers.", "The groups are judged by their atoms' distances, and leave out bonds to metals.", "A label such as H1 counts that element's sites, in the structure's order.", "Our list of phases has no other structure of this formula, so none was compared.", "In a crystal of molecules, the gap in r²SCAN+rVV10 was typically 35 to 45% narrower than by G₀W₀ in our tests."], "values": {"formation_energy_eV_per_atom": -0.177, "energy_above_hull_meV_per_atom": 365, "cohesive_energy_eV_per_atom": 5.2, "band_gap_eV": 2.49, "gap_is_direct": false, "least_direct_gap_eV": 2.53, "density_g_per_cm3": 2.58, "volume_Å3_per_atom": 11.7, "magnetic_order": "none", "formation_energy_with_spin_orbit_eV_per_atom": -0.178, "band_gap_with_spin_orbit_eV": 2.48, "least_direct_gap_with_spin_orbit_eV": 2.53, "covalent_groups_of_non_metals_per_formula_unit": {"C11H8N": 1, "CO": 3}, "dimensions_of_bonding": 0, "is_polar": true, "nearest_neighbours_Å": {"H–C": 1.08, "C–O": 1.16, "N–C": 1.33, "C–C": 1.39, "Cr–C": 1.81, "Hg–C": 2.07, "Hg–Cl": 2.33}, "neighbours": {"N": "2 C at 1.33 and 1.34 Å (120° apart) and 1 Hg at 2.56 Å", "H1, H2, H3, H4, H5, H6, H7 and H8": "1 C at 1.08 to 1.09 Å", "Cr": "9 C (3 at 1.81 to 1.82 and 6 at 2.21 to 2.24 Å)", "Hg": "1 C at 2.07 Å, 1 Cl at 2.33 Å and 1 N at 2.56 Å [HgCClN, flat, with angles of 75, 105 and 180°]", "C1, C3 and C6": "1 H at 1.08 Å and 2 C at 1.39 to 1.40 Å (C–C–C 118 to 120°)", "C2": "1 H at 1.09 Å, 1 N at 1.33 Å and 1 C at 1.39 Å (N–C–C 122°)", "C4, C11 and C12": "1 O at 1.16 to 1.17 Å and 1 Cr at 1.81 to 1.82 Å (O–C–Cr 175 to 178°)", "C5": "1 N at 1.34 Å and 2 C at 1.40 and 1.49 Å", "C7": "3 C (1 at 1.41, 1 at 1.44 and 1 at 1.49 Å) and 1 Cr at 2.23 Å", "C8, C10, C13 and C14": "1 H at 1.08 Å, 2 C at 1.40 to 1.42 Å (C–C–C 119 to 122°) and 1 Cr at 2.21 to 2.23 Å", "C9": "2 C at 1.40 and 1.44 Å (119° apart), 1 Hg at 2.07 Å and 1 Cr at 2.24 Å", "O1, O2 and O3": "1 C at 1.16 to 1.17 Å", "Cl": "1 Hg at 2.33 Å"}, "shortest_distances_of_other_pairs_Å": {"Cr–Hg": 3.85}, "lowest_mixture_of_other_formulas": [{"formula": "C", "share_of_atoms": 0.474}, {"formula": "Cr(OH)3", "space_group": "R-3", "share_of_atoms": 0.241, "formation_energy_eV_per_atom": -1.597, "structure_is_by_analogy": true}, {"formula": "NH4Cl", "space_group": "P-43m", "share_of_atoms": 0.207, "formation_energy_eV_per_atom": -0.706, "structure_is_from": "the Materials Project"}, {"formula": "CH4", "space_group": "I-43m", "share_of_atoms": 0.043, "formation_energy_eV_per_atom": -0.258, "structure_is_from": "the Materials Project"}, {"formula": "Hg", "share_of_atoms": 0.035}], "energy_above_that_mixture_meV_per_atom": 365}, "structure": {"cell": {"a": 7.392, "b": 7.179, "c": 12.939, "beta": 98.91}, "sites": [["N", "2a", 0.0373, -0.0061, 0.2668], ["H", "2a", 0.0941, 0.3375, 0.0184], ["H", "2a", 0.2068, 0.3856, 0.7038], ["H", "2a", 0.2019, 0.9881, 0.0386], ["H", "2a", 0.2174, 0.892, 0.6608], ["H", "2a", 0.307, 0.2828, 0.8886], ["H", "2a", 0.2842, 0.7799, 0.8454], ["H", "2a", 0.4337, 0.1094, 0.0927], ["H", "2a", 0.4428, 0.8321, 0.5406], ["Cr", "2a", 0.3885, 0.4265, 0.2388], ["Hg", "2a", 0.1658, 0.1491, 0.4406], ["C", "2a", 0.0575, 0.3805, 0.9376], ["C", "2a", 0.1211, 0.4077, 0.7638], ["C", "2a", 0.1094, 0.9668, 0.0946], ["C", "2a", 0.1417, 0.4623, 0.2154], ["C", "2a", 0.1529, 0.0243, 0.1987], ["C", "2a", 0.1759, 0.35, 0.8661], ["C", "2a", 0.327, 0.1218, 0.2398], ["C", "2a", 0.341, 0.8138, 0.6879], ["C", "2a", 0.3644, 0.1861, 0.346], ["C", "2a", 0.3785, 0.7515, 0.7914], ["C", "2a", 0.3993, 0.5592, 0.121], ["C", "2a", 0.4324, 0.6409, 0.3137], ["C", "2a", 0.4581, 0.1539, 0.1733], ["C", "2a", 0.4706, 0.7798, 0.6199], ["O", "2a", 0.0163, 0.9734, 0.8043], ["O", "2a", 0.4039, 0.648, 0.046], ["O", "2a", 0.4697, 0.7745, 0.3628], ["Cl", "2a", 0.0583, 0.6073, 0.4531]], "relaxed_in": "r²SCAN+rVV10", "before_relaxation": {"source": "a measured one from the Crystallography Open Database", "space_group": "P2_1", "cell": {"a": 7.468, "b": 7.402, "c": 13.142, "beta": 98.38}, "sites": [["N", "2a", 0.0385, 0, 0.2672], ["H", "2a", 0.0724, 0.3375, 0.0001], ["H", "2a", 0.1956, 0.3926, 0.7127], ["H", "2a", 0.2016, 0.9847, 0.0528], ["H", "2a", 0.2356, 0.8757, 0.6626], ["H", "2a", 0.2728, 0.2914, 0.8824], ["H", "2a", 0.2982, 0.7781, 0.8346], ["H", "2a", 0.4417, 0.1133, 0.1084], ["H", "2a", 0.4539, 0.823, 0.5519], ["Cr", "2a", 0.3882, 0.4197, 0.2404], ["Hg", "2a", 0.165, 0.1485, 0.4387], ["C", "2a", 0.043, 0.3792, 0.9313], ["C", "2a", 0.1154, 0.4132, 0.7613], ["C", "2a", 0.1178, 0.9662, 0.0997], ["C", "2a", 0.1415, 0.4573, 0.2155], ["C", "2a", 0.1563, 0.0267, 0.2007], ["C", "2a", 0.161, 0.3512, 0.862], ["C", "2a", 0.3296, 0.1256, 0.2412], ["C", "2a", 0.3452, 0.8142, 0.6868], ["C", "2a", 0.3634, 0.1888, 0.3461], ["C", "2a", 0.382, 0.7535, 0.7885], ["C", "2a", 0.4063, 0.5492, 0.1236], ["C", "2a", 0.4273, 0.6342, 0.3142], ["C", "2a", 0.4608, 0.1582, 0.1769], ["C", "2a", 0.4764, 0.7812, 0.6208], ["O", "2a", 0.0153, 0.9716, 0.8046], ["O", "2a", 0.4166, 0.6342, 0.0492], ["O", "2a", 0.4564, 0.7682, 0.359], ["Cl", "2a", 0.0501, 0.6047, 0.4542]]}}, "measured": ["Measured at 173 K: a = 7.468 Å, b = 7.402 Å, c = 13.142 Å and β = 98.38° (Djukic et al., Organometallics, 2004; COD 4061073). The relaxed volume is 5.6% smaller. In the measured cell, the relaxed fractional coordinates put every atom but H within 0.14 Å of its measured place, and every H within 0.27 Å. A measured place of H is often rough, above all where it was found with X-rays, which hardly see H and put it too near the atom that it is bonded to."], "notes_on_the_results": {"notes": ["DFT reaches this structure both by itself and after a learned potential has taken the relaxation's first steps. No distortion of lower symmetry was looked for, except any that an order of spins or orbitals brings, so the crystal may be unstable against one.", "Its volume ends 6% smaller than in the measured structure from which it began. The calculation leaves out thermal and zero-point expansion.", "The strongest bonds, judged by their lengths, form separate CrHgC₁₄O₃NH₈Cl groups, and the shortest contact between those is H–O at 2.33 Å. Between atoms other than H it is C–O at 3.01 Å.", "The formation energy is relative to N₂ molecules, H₂ molecules, antiferromagnetic bcc Cr, solid Hg, graphite, O₂ molecules and Cl₂ molecules.", "No moments survive from a start with parallel spins.", "The band gap is indirect, from a point near k = (0.5, 0.41, −0.5) to the zone-boundary point k = (0, 0, 0.5). The least direct gap lies at Γ. Here k is in the reciprocal axes of the conventional cell."]}, "run_times": {"relaxation_and_ground_state": ["The learned potential PET-OMat, first guess at the structure, which DFT may not use (58 atoms): 37 s on 4 vCPUs (AMD EPYC).", "r²SCAN+rVV10 single point, 3 runs (58 atoms): from 14 s (12 k-points) to 39 s (18 k-points, spin-polarised) on 16 vCPUs (Intel Xeon), summing to 87 s.", "r²SCAN+rVV10 relaxation, 4 runs (58 atoms): from 19 s (18 k-points, 2 steps) to 78 s (12 k-points, 12 steps) on 16 vCPUs (Intel Xeon), summing to 3.5 min.", "r²SCAN+rVV10 single point with band energies, 3 runs (58 atoms, 18 k-points): from 30 s (bands at 10 k-points) to 68 s (bands at 67 k-points) on 16 vCPUs (Intel Xeon), summing to 2.4 min.", "r²SCAN+rVV10+SOC single point with band energies (58 atoms, 12 k-points, bands at 15 k-points): 34 s on 16 vCPUs (AMD EPYC).", "Together these used 2.1 vCPU-hours."]}}